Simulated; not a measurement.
{"series": "elimination from an adsorbed fragment, as the site's atoms change (reaction: PH₂* + H* → PH* + H₂(g); crystal: Si; face: (110); cover of the other sites: H; site: two bonded surface atoms)", "what_changes": "the site's atoms", "about": "These values are gathered from the members' own records, and the series may have further members that aren't given here. A pair of members is compared in the methods that have both. The methods disagree on it if two put it in opposite orders, each by more than any stated margin, and it's otherwise too close to tell if one is within that margin. Signs are counted likewise. A percentage is null where the mean size is within the margin. Agreement between methods doesn't show that they're right.", "quantities": [{"quantity": "the barrier from the lowest earlier minimum on the surface to the saddle, in eV", "methods_and_checks": ["Plane-wave PAW DFT on slabs in VASP 6.6.1, with no zero-point terms. A learned potential proposed the structures, r²SCAN+rVV10 converged them, and any other method is a single point on those. This sort of step hasn't been checked against measurements. Where 17 of our saddles' energies from the gas were set against experiments, mostly for small molecules on silicon and metals, r²SCAN+rVV10 was off by 0.38 eV on average (70% of their mean size), and too low in 16. On the same structures the error was 0.30 eV (55%) in rev-vdW-DF2, 0.28 eV (51%) in RPBE. These checks, and any counts of repeated searches, are from calculations in our DFT code, another code. On our DFT code's structures for 81 cases, VASP's barriers and energies differed from that code's by a mean 0.016 eV in r²SCAN+rVV10 (1.4% of their mean size), by 0.009 eV or less in HSE06-D3(BJ) and RPBE (under 1%), and by 0.031 eV in rev-vdW-DF2 (3%). In the 38 quickest of 64 cases that were repeated whole, r²SCAN+rVV10's values differed by a median 0.013 eV (1%). But three of those searches ended with another path or site, and had values up to fourfold, or 1.5 eV, apart. RPBE has no dispersion term, so can put a state that dispersion binds, as it does a large adsorbed molecule, far too high. The methods' agreement is therefore also counted without it."], "members": [{"member": "at two bonded surface atoms (Ge–PH₂ and Ge–H)", "note": "Its own record lists a doubt.", "r²SCAN+rVV10": 2.08, "HSE06-D3(BJ)": 2.16, "rev-vdW-DF2": 1.85, "RPBE": 1.89}, {"member": "at two bonded surface atoms (Si–PH₂ and Si–H)", "note": "Its own record lists a doubt.", "r²SCAN+rVV10": 2.37, "HSE06-D3(BJ)": 2.42, "rev-vdW-DF2": 2.18, "RPBE": 2.24}], "agreement": {"margin": 0.03, "all methods but RPBE": {"on_each_member's_sign": {"agree": 2, "disagree": 0}, "on_each_pair's_order": {"agree": 1, "disagree": 0}}, "all methods": {"on_each_member's_sign": {"agree": 2, "disagree": 0}, "on_each_pair's_order": {"agree": 1, "disagree": 0}}, "HSE06-D3(BJ) against r²SCAN+rVV10": {"on_each_member's_sign": {"agree": 2, "disagree": 0}, "on_each_pair's_order": {"agree": 1, "disagree": 0}, "mean_difference": 0.065, "mean_absolute_difference_as_percent_of_the_mean_size": 2.9, "mean_absolute_difference_in_changes_between_members_as_percent_of_their_mean_size": 10.3}, "rev-vdW-DF2 against r²SCAN+rVV10": {"on_each_member's_sign": {"agree": 2, "disagree": 0}, "on_each_pair's_order": {"agree": 1, "disagree": 0}, "mean_difference": -0.21, "mean_absolute_difference_as_percent_of_the_mean_size": 9.4, "mean_absolute_difference_in_changes_between_members_as_percent_of_their_mean_size": 13.8}, "RPBE against r²SCAN+rVV10": {"on_each_member's_sign": {"agree": 2, "disagree": 0}, "on_each_pair's_order": {"agree": 1, "disagree": 0}, "mean_difference": -0.16, "mean_absolute_difference_as_percent_of_the_mean_size": 7.2, "mean_absolute_difference_in_changes_between_members_as_percent_of_their_mean_size": 20.7}}}, {"quantity": "the largest rise on the whole way from the reactants to the products, any desorption included, in eV", "methods_and_checks": ["Plane-wave PAW DFT on slabs in VASP 6.6.1, with no zero-point terms. A learned potential proposed the structures, r²SCAN+rVV10 converged them, and any other method is a single point on those. This sort of step hasn't been checked against measurements. Where 17 of our saddles' energies from the gas were set against experiments, mostly for small molecules on silicon and metals, r²SCAN+rVV10 was off by 0.38 eV on average (70% of their mean size), and too low in 16. On the same structures the error was 0.30 eV (55%) in rev-vdW-DF2, 0.28 eV (51%) in RPBE. These checks, and any counts of repeated searches, are from calculations in our DFT code, another code. On our DFT code's structures for 81 cases, VASP's barriers and energies differed from that code's by a mean 0.016 eV in r²SCAN+rVV10 (1.4% of their mean size), by 0.009 eV or less in HSE06-D3(BJ) and RPBE (under 1%), and by 0.031 eV in rev-vdW-DF2 (3%). In the 38 quickest of 64 cases that were repeated whole, r²SCAN+rVV10's values differed by a median 0.013 eV (1%). But three of those searches ended with another path or site, and had values up to fourfold, or 1.5 eV, apart. RPBE has no dispersion term, so can put a state that dispersion binds, as it does a large adsorbed molecule, far too high. The methods' agreement is therefore also counted without it."], "members": [{"member": "at two bonded surface atoms (Ge–PH₂ and Ge–H)", "note": "Its own record lists a doubt.", "r²SCAN+rVV10": 2.08, "HSE06-D3(BJ)": 2.16, "rev-vdW-DF2": 1.99, "RPBE": 1.89}, {"member": "at two bonded surface atoms (Si–PH₂ and Si–H)", "note": "Its own record lists a doubt.", "r²SCAN+rVV10": 2.37, "HSE06-D3(BJ)": 2.42, "rev-vdW-DF2": 2.31, "RPBE": 2.24}], "agreement": {"margin": 0.03, "all methods but RPBE": {"on_each_member's_sign": {"agree": 2, "disagree": 0}, "on_each_pair's_order": {"agree": 1, "disagree": 0}}, "all methods": {"on_each_member's_sign": {"agree": 2, "disagree": 0}, "on_each_pair's_order": {"agree": 1, "disagree": 0}}, "HSE06-D3(BJ) against r²SCAN+rVV10": {"on_each_member's_sign": {"agree": 2, "disagree": 0}, "on_each_pair's_order": {"agree": 1, "disagree": 0}, "mean_difference": 0.065, "mean_absolute_difference_as_percent_of_the_mean_size": 2.9, "mean_absolute_difference_in_changes_between_members_as_percent_of_their_mean_size": 10.3}, "rev-vdW-DF2 against r²SCAN+rVV10": {"on_each_member's_sign": {"agree": 2, "disagree": 0}, "on_each_pair's_order": {"agree": 1, "disagree": 0}, "mean_difference": -0.075, "mean_absolute_difference_as_percent_of_the_mean_size": 3.4, "mean_absolute_difference_in_changes_between_members_as_percent_of_their_mean_size": 10.3}, "RPBE against r²SCAN+rVV10": {"on_each_member's_sign": {"agree": 2, "disagree": 0}, "on_each_pair's_order": {"agree": 1, "disagree": 0}, "mean_difference": -0.16, "mean_absolute_difference_as_percent_of_the_mean_size": 7.2, "mean_absolute_difference_in_changes_between_members_as_percent_of_their_mean_size": 20.7}}}, {"quantity": "the reaction energy, in eV", "methods_and_checks": ["Plane-wave PAW DFT on slabs in VASP 6.6.1, with no zero-point terms. A learned potential proposed the structures, r²SCAN+rVV10 converged them, and any other method is a single point on those. This sort of step hasn't been checked against measurements. Where 17 of our saddles' energies from the gas were set against experiments, mostly for small molecules on silicon and metals, r²SCAN+rVV10 was off by 0.38 eV on average (70% of their mean size), and too low in 16. On the same structures the error was 0.30 eV (55%) in rev-vdW-DF2, 0.28 eV (51%) in RPBE. These checks, and any counts of repeated searches, are from calculations in our DFT code, another code. On our DFT code's structures for 81 cases, VASP's barriers and energies differed from that code's by a mean 0.016 eV in r²SCAN+rVV10 (1.4% of their mean size), by 0.009 eV or less in HSE06-D3(BJ) and RPBE (under 1%), and by 0.031 eV in rev-vdW-DF2 (3%). In the 38 quickest of 64 cases that were repeated whole, r²SCAN+rVV10's values differed by a median 0.013 eV (1%). But three of those searches ended with another path or site, and had values up to fourfold, or 1.5 eV, apart. RPBE has no dispersion term, so can put a state that dispersion binds, as it does a large adsorbed molecule, far too high. The methods' agreement is therefore also counted without it."], "members": [{"member": "at two bonded surface atoms (Ge–PH₂ and Ge–H)", "note": "Its own record lists a doubt.", "r²SCAN+rVV10": 1.53, "HSE06-D3(BJ)": 1.64, "rev-vdW-DF2": 1.4, "RPBE": 1.28}, {"member": "at two bonded surface atoms (Si–PH₂ and Si–H)", "note": "Its own record lists a doubt.", "r²SCAN+rVV10": 1.57, "HSE06-D3(BJ)": 1.65, "rev-vdW-DF2": 1.48, "RPBE": 1.32}], "agreement": {"margin": 0.03, "all methods but RPBE": {"on_each_member's_sign": {"agree": 2, "disagree": 0}, "on_each_pair's_order": {"agree": 0, "disagree": 0, "too_close_to_tell": 1}}, "all methods": {"on_each_member's_sign": {"agree": 2, "disagree": 0}, "on_each_pair's_order": {"agree": 0, "disagree": 0, "too_close_to_tell": 1}}, "HSE06-D3(BJ) against r²SCAN+rVV10": {"on_each_member's_sign": {"agree": 2, "disagree": 0}, "on_each_pair's_order": {"agree": 0, "disagree": 0, "too_close_to_tell": 1}, "mean_difference": 0.095, "mean_absolute_difference_as_percent_of_the_mean_size": 6.1, "mean_absolute_difference_in_changes_between_members_as_percent_of_their_mean_size": 75.0}, "rev-vdW-DF2 against r²SCAN+rVV10": {"on_each_member's_sign": {"agree": 2, "disagree": 0}, "on_each_pair's_order": {"agree": 1, "disagree": 0}, "mean_difference": -0.11, "mean_absolute_difference_as_percent_of_the_mean_size": 7.1, "mean_absolute_difference_in_changes_between_members_as_percent_of_their_mean_size": 100.0}, "RPBE against r²SCAN+rVV10": {"on_each_member's_sign": {"agree": 2, "disagree": 0}, "on_each_pair's_order": {"agree": 1, "disagree": 0}, "mean_difference": -0.25, "mean_absolute_difference_as_percent_of_the_mean_size": 16.1, "mean_absolute_difference_in_changes_between_members_as_percent_of_their_mean_size": 0.0}}}]}